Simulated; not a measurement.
{"formula": "Ti2NbCu2Zn5", "space_group": "P4/mbm", "property": "electric field gradients and quadrupole couplings", "method": {"name": "r²SCAN", "program": "dft", "known_error": "In our tests on 74 crystals, 83 quadrupole couplings of various elements lay typically 10% from the measured ones, and within 25% four times in five, though small ones can be far off."}, "notes": ["The gradients are for atoms at rest. Vzz is the tensor's principal value of largest size. A coupling is the size of eQVzz/h, for the isotope's tabulated quadrupole moment Q (Stone, IAEA, INDC(NDS)-0833, 2021). A site's number counts its element's sites in the structure's order."], "caution": "Some of these results are doubtful; see the notes after them.", "structure": {"cell": {"a": 8.435, "c": 4.045}, "sites": [["Ti", "4g", 0.1797, 0.6797, 0], ["Nb", "2a", 0, 0, 0], ["Cu", "4g", 0.3836, 0.8836, 0], ["Zn", "2c", 0, 0.5, 0.5], ["Zn", "8j", 0.062, 0.2097, 0.5]], "relaxed_in": "r²SCAN", "starting_structure": "a calculated one from the Alexandria database"}, "values": {"sites": {"Ti": {"Vzz_1e21_V_per_m2": 3.56, "asymmetry": 0.06, "isotope": "49Ti", "quadrupole_coupling_size_MHz": 21.3, "highest_NQR_line_MHz": 4.56}, "Nb": {"Vzz_1e21_V_per_m2": 2.71, "asymmetry": 0.0, "isotope": "93Nb", "quadrupole_coupling_size_MHz": 21.0, "highest_NQR_line_MHz": 3.49}, "Cu": {"Vzz_1e21_V_per_m2": -3.61, "asymmetry": 0.83, "Vzz_axis": "along c", "isotope": "63Cu", "quadrupole_coupling_size_MHz": 19.2, "highest_NQR_line_MHz": 10.7}, "Zn1": {"Vzz_1e21_V_per_m2": -3.5, "asymmetry": 0.35, "isotope": "67Zn", "quadrupole_coupling_size_MHz": 10.3, "highest_NQR_line_MHz": 3.02}, "Zn2": {"Vzz_1e21_V_per_m2": -3.41, "asymmetry": 0.8, "isotope": "67Zn", "quadrupole_coupling_size_MHz": 10.1, "highest_NQR_line_MHz": 2.75}}}, "ground_state": {"method": "r²SCAN", "program": "dft", "energy_above_hull_meV_per_atom": 86, "magnetic_order": "none"}, "notes_on_the_results": {"notes": ["By Löwdin's projections, Cu's d orbitals hold 9.70 electrons, and dxy + dx²−y² − (dxz + dyz)/2 − dz² is −0.06, with z along the axis of Vzz. These counts move charge from anions to cations, so they compare only between sites with like neighbours, and to about 0.03 electron. A positive imbalance makes Vzz more positive, but uneven p orbitals, which aren't counted, often outweigh it.", "At Ti, Nb, Zn1 and Zn2, a coarser mesh of k-points may change the gradient by up to a quarter, or by 0.04 × 10²¹ V/m² where it is small.", "Where the asymmetry is near 1, Vzz's sign and axis say little."]}, "run_times": {"this_property": ["r²SCAN single point with electric field gradients, 2 runs (20 atoms): 9 s (300 k-points) and 32 s (648 k-points) on 16 vCPUs.", "r²SCAN single point (20 atoms, 300 k-points): 12 s on 16 vCPUs (AMD EPYC).", "Together these used 14 vCPU-minutes."]}}